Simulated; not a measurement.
{"formula": "NiV2S4", "space_group": "C2/m", "property": "magnetic ground state among collinear orders", "method": {"name": "r²SCAN", "program": "dft", "known_error": "On metals of V to Ni other than oxides and halides in our tests, it told rightly whether a magnet has a net moment or is an antiferromagnet in 82 of 96, made strong magnets' net moments 14% too large on average, and gave moments to 13 of 22 that have no magnetic order."}, "notes": ["The moments are spins alone, and a site's is that within a sphere whose radius is about 0.4 of its atom's shortest bond.", "A label such as S1 counts that element's sites, in the structure's order.", "The polarisation is averaged over about 0.1 eV.", "Without a U, r²SCAN can turn an insulating sulfide or selenide with moments into a metal, as r²SCAN did GaV₄S₈ in our tests, though most such metals had no gap in HSE06 either.", "r²SCAN can give a metal moments that are too large, or that the real one lacks, and can choose the wrong order."], "caution": "Some of these results are doubtful; see the notes after them.", "values": {"magnetic_order": "ferrimagnetic", "kind_of_order_is_decided_in_this_method": true, "net_moment_μB_per_formula_unit": 2.0, "magnetisation_T": 0.21, "site_moments_μB": {"Ni": -1.24, "V": 1.57, "S1": -0.12, "S2": -0.13}, "spin_polarisation_at_fermi_level_percent": 100, "whole_band_gap_of_the_insulating_spin_eV": 0.7, "list_of_orders": [{"order": "the ground state's order (spins opposed in all of the Ni–V pairs at 2.95 Å, none of the V–V pairs at 3.06 Å, none at 3.77 Å and all of the Ni–V pairs at 4.53 Å)", "energy_meV_per_magnetic_atom": -74}, {"order": "spins opposed in all of the Ni–V pairs at 2.95 Å, none of the V–V pairs at 3.06 Å, all at 3.77 Å and all of the Ni–V pairs at 4.53 Å", "energy_meV_per_magnetic_atom": -55}, {"order": "spins opposed in none of the Ni–V pairs at 2.95 Å, half of the V–V pairs at 3.06 Å, half at 3.77 Å and all of the Ni–V pairs at 4.53 Å", "energy_meV_per_magnetic_atom": -43}, {"order": "parallel spins", "energy_meV_per_magnetic_atom": 0}]}, "structure": {"cell": {"a": 12.391, "b": 3.44, "c": 5.863, "beta": 115.77}, "sites": [["Ni", "2a", 0, 0, 0], ["V", "4i", 0.2623, 0, 0.2965], ["S", "4i", 0.1158, 0, 0.4475], ["S", "4i", 0.3655, 0, 0.0216]], "relaxed_in": "r²SCAN", "starting_structure": "a calculated one from the Materials Project"}, "ground_state": {"method": "r²SCAN", "program": "dft", "energy_above_hull_meV_per_atom": 10}, "notes_on_the_results": {"notes": ["By their coarse meshes of k-points, the list's energies can be several meV off.", "Spins are opposed in all of the Ni–V pairs at 2.95 Å and in none of the V–V pairs at 3.06 Å.", "This is the lowest state found from 23 collinear starts. The list's distances and energies, per Ni or V atom, are from rougher runs with fewer k-points, on one structure close to the final one. With the two compared states relaxed and with the full k-points, this state lies 137 meV per Ni or V atom below parallel spins. The list leaves out further states, from −41 up.", "It is a half-metal, with its gap in the minority spin."]}}